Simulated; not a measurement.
{"formula": "Y4MgAgAl2", "space_group": "R-3m", "property": "Bader charges", "method": {"name": "r²SCAN, with Bader's analysis of the density", "program": "our DFT code", "known_error": "In our tests on over 100 crystals, our DFT code's and VASP's mean charges of an element differed by 0.01 e in the median, and by about 0.3 e at most, in perchlorates, where our DFT code's match a calculation with all the electrons."}, "notes": ["Sites are numbered by element in the order of the structure's list, and are given only where an element's atoms differ by 0.05 e or more.", "A Bader charge is not an oxidation state: in a salt it's usually smaller, and in an alloy it also counts how the atoms share the space.", "Our own script averages the atoms' charges, and gives any maximum of the density on a bond between two like atoms of a non-metal or metalloid to those atoms.", "Electrons between the atoms, as in an electride, count as an atom's unless the density has a maximum there."], "structure": {"cell": {"a": 5.174, "c": 25.41}, "sites": [["Y", "6c", 0, 0, 0.1287], ["Y", "6c", 0, 0, 0.3791], ["Mg", "3a", 0, 0, 0], ["Ag", "3b", 0, 0, 0.5], ["Al", "6c", 0, 0, 0.2544]], "relaxed_in": "r²SCAN", "starting_structure": "a calculated one from the Alexandria database"}, "values": {"mean_charges_e": {"Y": 1.39, "Mg": 0.68, "Ag": -1.57, "Al": -2.33}, "charges_of_unlike_sites_e": {"Y1": 1.46, "Y2": 1.32}, "mean_basin_volumes_Å3": {"Y": 18.6, "Mg": 14.2, "Ag": 30.2, "Al": 38.8}}, "ground_state": {"method": "r²SCAN", "program": "our DFT code", "energy_above_hull_meV_per_atom": 3, "magnetic_order": "none"}, "run_times": {"this_property": ["Our DFT code, r²SCAN single point with Bader charges (8 atoms, 500 k-points): 20 s on 4 vCPUs (AMD EPYC)."]}}